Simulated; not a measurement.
{"formula": "Sc3ZrZn8", "space_group": "P3m1", "property": "Bader charges", "method": {"name": "r²SCAN, with Bader's analysis of the density", "program": "our DFT code", "known_error": "In our tests on over 100 crystals, our DFT code's and VASP's mean charges of an element differed by 0.01 e in the median, and by about 0.3 e at most, in perchlorates, where our DFT code's match a calculation with all the electrons."}, "notes": ["Sites are numbered by element in the order of the structure's list, and are given only where an element's atoms differ by 0.05 e or more.", "A Bader charge is not an oxidation state: in a salt it's usually smaller, and in an alloy it also counts how the atoms share the space.", "Our own script averages the atoms' charges, and gives any maximum of the density on a bond between two like atoms of a non-metal or metalloid to those atoms.", "Electrons between the atoms, as in an electride, count as an atom's unless the density has a maximum there.", "The remaining notes are on the crystal's structure and ground state.", "r²SCAN can give a metal moments that are too large, or that the real one lacks, and can choose the wrong order."], "structure": {"cell": {"a": 5.224, "c": 8.41}, "sites": [["Sc", "1a", 0, 0, 0], ["Sc", "1a", 0, 0, 0.3782], ["Sc", "1b", "1/3", "2/3", 0.5087], ["Zr", "1b", "1/3", "2/3", 0.8756], ["Zn", "1c", "2/3", "1/3", 0.4385], ["Zn", "1c", "2/3", "1/3", 0.9385], ["Zn", "3d", 0.4956, 0.5044, 0.1893], ["Zn", "3d", 0.8371, 0.1629, 0.6902]], "relaxed_in": "r²SCAN", "starting_structure": "a calculated one from the Alexandria database"}, "values": {"mean_charges_e": {"Sc": 1.43, "Zr": 1.04, "Zn": -0.67}, "charges_of_unlike_sites_e": {"Zn1": -0.75, "Zn2": -0.59, "Zn3": -0.68, "Zn4": -0.65}, "mean_basin_volumes_Å3": {"Sc": 12.4, "Zr": 17.7, "Zn": 18.0}}, "ground_state": {"method": "r²SCAN", "program": "our DFT code", "energy_above_hull_meV_per_atom": 26, "magnetic_order": "ferromagnetic"}, "run_times": {"this_property": ["Our DFT code, r²SCAN single point with Bader charges (12 atoms, 450 k-points, spin-polarised): 37 s on 16 vCPUs (AMD EPYC)."]}}